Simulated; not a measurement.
{"formula": "Se", "space_group": "P3_121", "property": "point defect", "of": {"defect": "Se vacancy"}, "method": {"name": "HSE06 supercell at one k-point, with the atoms held where r²SCAN+rVV10 left them after a search in PBEsol, and corrected for its size", "program": "VASP 6.6.1, with our DFT code for the band gap and the permittivities, and pydefect 0.10.1 for the correction", "known_error": "This sort of defect wasn't checked systematically, but donors' levels deeper than 0.1 eV were 0.3 eV from measured ones on average, and anion vacancies' 0.5 eV."}, "notes": ["Charges from +2 to −2 were calculated, in a supercell of 54 atoms whose images lie 12.5 Å apart. There, at one mean-value k-point, away from Γ, VASP relaxed 16 defect structures with PBEsol, and then, with r²SCAN+rVV10, the best at each charge that the defect held. A relaxation stops, often at its first step in the second functional, once it is predicted to gain under 4 meV more in the first or 8 meV in the second, and that gain is counted. One that runs out of steps may have up to 50 meV left. The size correction (after Kumagai and Oba) uses a static permittivity of 9.9 to 15.6 by axis."], "caution": "Some of these results are doubtful; see the notes after them.", "values": {"host_band_gap_eV": 1.57, "stable_charges": [2, 1, 0, -1, -2], "transition_levels": [{"charges": "+2/+1", "above_valence_band_eV": 0.05, "below_conduction_band_eV": 1.52}, {"charges": "+1/0", "above_valence_band_eV": 0.45, "below_conduction_band_eV": 1.12}, {"charges": "0/-1", "above_valence_band_eV": 0.53, "below_conduction_band_eV": 1.04}, {"charges": "-1/-2", "above_valence_band_eV": 1.2, "below_conduction_band_eV": 0.37}]}, "structure": {"cell": {"a": 4.299, "c": 5.036}, "sites": [["Se", "3a", 0.2282, 0, "1/3"]], "relaxed_in": "r²SCAN+rVV10", "starting_structure": "a measured one from the Crystallography Open Database"}, "ground_state": {"method": "r²SCAN+rVV10", "program": "our DFT code", "energy_above_hull_meV_per_atom": 0, "magnetic_order": "none"}, "notes_on_the_results": {"notes": ["From another starting structure this defect rearranged the whole cell, so a lower form exists, its energies are upper limits, and its levels may be wrong.", "VASP then ran HSE06 on five of the defect's structures and on the perfect cell, with the atoms held. Those are the states that were stable in r²SCAN or might become so, and the hybrid hasn't tested any other charge. The valence-band top is the perfect cell's highest level, moved by r²SCAN's step from its k-point to the true top, and the gap of 1.6 eV is HSE06's by our DFT code.", "As the Fermi level rises through the gap, the defect's charge goes from +2 to +1, then 0, then −1, then −2. (+2/+1) lies 0.05 eV above the valence-band top and 1.52 eV below the conduction-band bottom. (+1/0) lies 0.45 eV above the valence-band top and 1.12 eV below the conduction-band bottom. (0/−1) lies 0.53 eV above the valence-band top and 1.04 eV below the conduction-band bottom. (−1/−2) lies 1.20 eV above the valence-band top and 0.37 eV below the conduction-band bottom.", "Counting from the valence-band top, the study from r²SCAN+rVV10's energies, in the same gap, has (+1/0) at 0.21 eV; (0/−1) at 0.51 eV; (−1/−2) at 1.04 eV.", "At a charge of 0, its 2 nearest Se (at first 2.39 Å away) move about 0.45 Å inwards. At a charge of −1, with one unpaired electron and 68% of the atoms' spin on two Se, its 2 nearest Se (at first 2.39 Å away) move about 0.3 Å inwards. At a charge of +1, with one unpaired electron and 55% of the atoms' spin on one Se, its 2 nearest Se (at first 2.39 Å away) move by up to 0.7 Å outwards and 0.1 Å inwards. At a charge of −2, its 2 nearest Se (at first 2.39 Å away) move by 0.4 to 0.8 Å inwards. At a charge of +2, its 2 nearest Se (at first 2.39 Å away) move about 0.7 Å outwards.", "That near the valence-band top, and at so high a charge, (+2/+1) may not lie in the gap at all, given the error of the correction for the cell's size.", "The charge 0 is stable by only 0.04 eV, which is within this method's error, so it may not be stable at all.", "The remark that a lower form exists rests on a run at a charge of −4, beyond the charges that were calculated here. So a further charge may be stable, but that doesn't show a lower form at any of these.", "The remaining notes are on the crystal's structure and ground state.", "At its size, the gap in r²SCAN+rVV10 is typically 20 to 40% too narrow, by our tests, and can be under half the real one."]}, "run_times": {"this_property": ["Our DFT code, r²SCAN single point, 2 runs (3 atoms): 6 s (135 k-points) and 7 s (486 k-points) on 4 vCPUs (AMD EPYC).", "Our DFT code, r²SCAN single point with band energies, 6 runs (3 atoms): from 5 s (135 k-points, bands at 32 k-points) to 8 s (135 k-points, bands at 106 k-points) on 4 vCPUs (AMD EPYC), summing to 39 s.", "Our DFT code, HSE06 single point with band energies (3 atoms, 243 k-points, bands at 5 k-points): 43 s on 16 vCPUs (AMD EPYC).", "Our DFT code, r²SCAN DFPT Γ-point phonons, permittivity and Born charges with their ground state (3 atoms, 288 k-points, 12×12×12 k-mesh for the density and further k-points of its own for the field's response): 79 s on 4 vCPUs (AMD EPYC).", "pydefect, finite-size charge corrections, 20 runs: 2 to 4 s each on 4 vCPUs, summing to 50 s.", "Its runs, timed or not, include those on the perfect crystal, and the semilocal search for the defect's structures."]}}